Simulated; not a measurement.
{"formula": "C6H4LiNO3", "space_group": "C2/c", "property": "lattice thermal conductivity", "of": {"temperature_K": 600}, "method": {"name": "the phonons' Boltzmann equation by relaxation times, with three-phonon and isotope scattering, and wave-like tunnelling between branches, on forces from r²SCAN+rVV10", "program": "The DFT code and phono3py 4.13, with our own scripts for the force constants", "known_error": "In our tests near 300 K, some in PBEsol, crystals that were too anharmonic for this method or had imaginary modes came out at 0.3 to 4 times the measured value."}, "notes": ["Hydrogen's zero-point motion is large, and its effect on the force constants is left out. An element's sites are numbered in the order in which the structure lists them.", "Wavevectors q are in the reciprocal axes of the conventional cell.", "The remaining notes are on the crystal's structure and ground state.", "The gap in r²SCAN+rVV10 is typically 20 to 30% too narrow, by our tests."], "caution": "Some of these results are doubtful; see the notes after them.", "values": {"conductivity_W_per_m_K": null}, "structure": {"cell": {"a": 15.767, "b": 8.467, "c": 10.759, "beta": 123.04}, "sites": [["Li", "8f", 0.052, 0.0649, 0.4436], ["C", "8f", 0.0779, 0.328, 0.9926], ["C", "8f", 0.1191, 0.3803, 0.2341], ["C", "8f", 0.1503, 0.0299, 0.7785], ["C", "8f", 0.1737, 0.3709, 0.0323], ["C", "8f", 0.2155, 0.4234, 0.2769], ["C", "8f", 0.2449, 0.4209, 0.1761], ["O", "8f", 0.0398, 0.2931, 0.4463], ["O", "8f", 0.0867, 0.005, 0.6422], ["O", "8f", 0.1329, 0.0168, 0.8785], ["N", "8f", 0.0509, 0.3342, 0.0924], ["H", "8f", 0.0192, 0.2849, 0.8845], ["H", "8f", 0.0917, 0.3744, 0.3072], ["H", "8f", 0.1932, 0.3635, 0.9505], ["H", "8f", 0.2324, 0.0405, 0.6091]], "relaxed_in": "r²SCAN+rVV10", "starting_structure": "a measured one from the Crystallography Open Database"}, "ground_state": {"method": "r²SCAN+rVV10", "program": "dft", "energy_above_hull_meV_per_atom": 313, "magnetic_order": "none"}, "notes_on_the_results": {"notes": ["The conductivity isn't settled, since the fitted force constants give imaginary phonons, among them one of 5i cm⁻¹ at q = (0, 1/5, 0) (in the Brillouin zone of C2/c), with 49% of its kinetic energy on C, 33% on O (12% on O1 and 11% on O3) and 10% on N, which may be the fit's error or a real instability.", "With the imaginary modes simply left out, phono3py gives 1.3 W/(m K) at 600 K, as a mean over directions, with principal values from 0.49 to 1.8. That is by relaxation times and tunnelling, and without four-phonon scattering. It may be far off, and counts as no value. In our test in DFT, five real crystals with modes of up to 110i cm⁻¹ came out at 0.3 to 1.9 times their measured conductivities.", "In its harmonic spectrum, by frozen waves, a mode at Γ or on the zone's boundary is too soft, beside the calculation's noise, to be sure of its frequency or that it's real."]}, "run_times": {"this_property": ["Drawing of randomly displaced supercells: 14 s on 4 vCPUs (AMD EPYC).", "r²SCAN+rVV10 single point, 74 runs: from 7 s (180 atoms, 2 k-points) to 79 s (300 atoms, 4 k-points) on 16 vCPUs, summing to 32 min.", "r²SCAN DFPT permittivity and Born charges with their ground state (60 atoms, 18 k-points, further k-points of its own for the field's response): 39 s on 16 vCPUs (Intel Xeon).", "phono3py, harmonic phonons, after a fit of force constants to given forces (60 atoms, 90 q-points): 19 min on 32 vCPUs (Intel Xeon).", "phono3py, phonon Boltzmann transport by relaxation times with three-phonon scattering, after a fit of force constants to given forces (60 atoms, 90 q-points): 29 min on 32 vCPUs (Intel Xeon).", "Together these used 34 vCPU-hours."]}}